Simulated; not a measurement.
{"formula": "LaScNi2Al4", "space_group": "Amm2", "property": "relaxed structure and formation energy", "method": {"name": "r²SCAN", "program": "dft", "known_error": "On alloys and other crystals with few anions or none in our tests, it missed measured formation enthalpies by 0.05 eV per atom and volumes by 1.5% on average. Its competing phases and elements may have used any of our builds. Put on one zero, their energies agreed within 0.13 meV per atom in nine of ten, but about one magnetic run in fifty ended in another state."}, "notes": ["A learned potential took the relaxation's first steps, and DFT finished it. No distortion of lower symmetry was looked for, except any that an order of spins or orbitals brings, so the crystal may be unstable against one.", "The hull is built from a list of measured and predicted phases of these elements, in the same method. Most of those were relaxed by a learned potential and then loosely by DFT, which in a few left the potential's cell as it was.", "In our tests the cohesive energies of 22 transition metals missed by 0.4 eV per atom on average, and a compound carries its elements' errors in proportion.", "The states at the Fermi level are averaged over about 0.1 eV.", "A label such as Ni1 counts that element's sites, in the structure's order.", "Our list of phases has no other structure of this formula, so none was compared."], "structure": {"cell": {"a": 6.927, "b": 4.058, "c": 10.14}, "sites": [["La", "2a", 0, 0, 0], ["Sc", "2b", 0.5, 0, 0.1143], ["Ni", "2a", 0, 0, 0.2761], ["Ni", "2b", 0.5, 0, 0.8461], ["Al", "4c", 0.2081, 0, 0.7164], ["Al", "4c", 0.3135, 0, 0.3928]], "relaxed_in": "r²SCAN", "before_relaxation": {"source": "a calculated one from the Open Quantum Materials Database", "space_group": "Amm2", "cell": {"a": 6.97, "b": 4.081, "c": 10.004}, "sites": [["La", "2a", 0, 0, 0], ["Sc", "2b", 0.5, 0, 0.1201], ["Ni", "2a", 0, 0, 0.2779], ["Ni", "2b", 0.5, 0, 0.8475], ["Al", "4c", 0.2095, 0, 0.7143], ["Al", "4c", 0.3129, 0, 0.4002]]}}, "values": {"formation_energy_eV_per_atom": -0.578, "energy_above_hull_meV_per_atom": 71, "cohesive_energy_eV_per_atom": 4.53, "band_gap_eV": 0.0, "states_at_fermi_level_per_eV_per_atom": 0.62, "unenhanced_sommerfeld_coefficient_mJ_per_K2_per_mol_of_atoms": 1.46, "density_g_per_cm3": 4.77, "volume_Å3_per_atom": 17.82, "magnetic_order": "none", "dimensions_of_bonding": 3, "is_polar": true, "nearest_neighbours_Å": {"Ni–Al": 2.41, "Sc–Ni": 2.72, "La–Ni": 2.8}, "neighbours": {"La": "3 Ni (1 at 2.80 and 2 at 3.04 Å), 10 Al (4 at 3.16, 2 at 3.22 and 4 at 3.32 Å) and 2 Sc at 3.65 Å", "Sc": "3 Ni (1 at 2.72 and 2 at 3.11 Å), 10 Al (4 at 3.05, 2 at 3.11 and 4 at 3.29 Å) and 2 La at 3.65 Å", "Ni1": "6 Al (2 at 2.47 and 4 at 2.56 Å) and 3 La (1 at 2.80 and 2 at 3.04 Å)", "Ni2": "6 Al (2 at 2.41 and 4 at 2.45 Å) and 3 Sc (1 at 2.72 and 2 at 3.11 Å)", "Al1": "3 Ni (1 at 2.41 and 2 at 2.56 Å), 3 Al (2 at 2.80 and 1 at 2.88 Å), 2 Sc at 3.05 Å and 3 La (1 at 3.22 and 2 at 3.32 Å)", "Al2": "3 Ni (2 at 2.45 and 1 at 2.47 Å), 3 Al (1 at 2.58 and 2 at 2.80 Å), 3 Sc (1 at 3.11 and 2 at 3.29 Å) and 2 La at 3.16 Å"}, "lowest_mixture_of_other_formulas": [{"formula": "LaNiAl2", "space_group": "Cmcm", "share_of_atoms": 0.5, "formation_energy_eV_per_atom": -0.611, "structure_is_by_analogy": true}, {"formula": "ScNiAl2", "space_group": "Cmcm", "share_of_atoms": 0.5, "formation_energy_eV_per_atom": -0.686, "structure_is_from": "the Materials Project"}], "energy_above_that_mixture_meV_per_atom": 71}, "notes_on_the_results": {"notes": ["The formation energy is relative to double hcp La, hcp Sc (ferromagnetic in r²SCAN, unlike the real metal; the moments lower that metal by about 40 meV per Sc atom), ferromagnetic fcc Ni and fcc Al.", "No lower state came from starting with parallel or opposed spins. The first, coarse run had moments, which died in the relaxation."]}, "run_times": {"relaxation_and_ground_state": ["The learned potential PET-OMat, first guess at the structure, which DFT may not use (8 atoms): 8 s on 4 vCPUs (Intel Xeon).", "r²SCAN single point, 8 runs (8 atoms): from 10 s (240 k-points, light settings) to 34 s (240 k-points, spin-polarised, light settings) on 4 vCPUs (AMD EPYC), summing to 2.6 min.", "r²SCAN single point, 4 runs (16 atoms, spin-polarised, light settings): from 15 s (120 k-points) to 23 s (150 k-points) on 16 vCPUs (AMD EPYC), summing to 74 s.", "r²SCAN relaxation, 2 runs (8 atoms, 288 k-points, spin-polarised, 9 steps): 30 to 34 s each on 16 vCPUs (AMD EPYC).", "r²SCAN single point with band energies (8 atoms, 320 k-points, bands at 286 k-points): 13 s on 16 vCPUs (AMD EPYC).", "Together these used 51 vCPU-minutes."]}}